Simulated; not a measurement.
{"formula": "SrAg2SnS4", "space_group": "I222", "property": "large polarons", "method": {"name": "r²SCAN, by Fröhlich's model and Feynman's solution of it, from the band masses, the Born charges and the vibrations at Γ", "program": "dft", "known_error": "In our tests on six simple semiconductors and halides, the electrons' coupling lay within 20% of the value that follows from measurements in five (listed by Devreese, arXiv:cond-mat/0004497) and was half of it in CuCl (whose measured phonon we took from memory), and holes, edges of d or f bands and compounds of Pb, Bi or Po weren't tested."}, "notes": ["Spin–orbit coupling is left out. Where an edge is made of the levels of Sn, other than s levels, it can change that carrier's mass severalfold, and the other values change with the mass.", "Masses are in electron masses, at the polar phonons' energy from each band edge, and α is the Fröhlich coupling. The model leaves out short-range forces, which can trap a carrier whatever its α.", "Here k is in the reciprocal vectors of the cell that is given.", "The remaining notes are on the crystal's structure and ground state.", "r²SCAN puts Cu's and Ag's filled d levels too high, so such a compound's gap is typically 0.6 to 1.1 eV too narrow, and can close."], "caution": "Some of these results are doubtful; see the notes after them.", "values": {"electron_frohlich_coupling": 1.3, "electron_polaron_binding_meV": 29, "electron_polaron_mass_m_e": 0.38, "hole_frohlich_coupling": 1.58, "hole_polaron_binding_meV": 36, "hole_polaron_mass_m_e": 0.6, "mean_longitudinal_polar_phonon_meV": 22}, "structure": {"cell": {"a": 6.9, "b": 7.125, "c": 7.824}, "sites": [["Ag", "4i", 0, 0, 0.3083], ["Sr", "2b", 0.5, 0, 0], ["Sn", "2d", 0, 0.5, 0], ["S", "8k", 0.202, 0.306, 0.8227]], "relaxed_in": "r²SCAN", "starting_structure": "a calculated one, made by putting other elements into a structure from the Materials Project or the Crystallography Open Database and relaxing it with the learned potential PET-OMat"}, "ground_state": {"method": "r²SCAN", "program": "dft", "energy_above_hull_meV_per_atom": 0, "magnetic_order": "none"}, "notes_on_the_results": {"notes": ["ε∞ is 6.24 and ε₀ is 14.3, and 1/ε∞ − 1/ε₀, as a mean over directions, is 0.0900. The longitudinal polar modes that screen most lie between 10 and 45 meV. One mean stands for them only roughly.", "Electrons, at Γ: the conductivity mass is 0.30, and α uses ⟨√m⟩² = 0.31. Summed over the polar modes, α is 1.30, and with a mean phonon of 22 meV the length √(ħ/2mω) is 23.7 Å. The polaron is bound by 29.0 meV, and its mass is 0.38.", "Holes, at the zone-boundary point k = (0, 0, 1): the conductivity mass is 0.44, and α uses ⟨√m⟩² = 0.46. Summed over the polar modes, α is 1.58, and with a mean phonon of 22 meV the length √(ħ/2mω) is 19.3 Å. The polaron is bound by 35.6 meV, and its mass is 0.60.", "With so narrow a calculated gap, ε∞ and a light band's mass can be far off, and the polarons' values with them."]}, "run_times": {"this_property": ["r²SCAN DFPT Γ-point phonons, permittivity and Born charges with their ground state (8 atoms, 5×5×5 k-mesh, further k-points of its own for the field's response): 2.7 min on 4 vCPUs (Intel Xeon Platinum 8488C).", "r²SCAN single point with band energies, 2 runs (8 atoms, 5×5×5 k-mesh, bands at 56 k-points): 14 to 20 s each on 4 vCPUs (Intel Xeon 6975P-C).", "Together these used 13 vCPU-minutes."]}}